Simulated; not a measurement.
{"formula": "Nb4C2SbP", "space_group": "P-6m2", "property": "Mössbauer parameters", "of": {"nucleus": "121Sb"}, "method": {"name": "r²SCAN", "program": "dft", "known_error": "In our tests its isomer shifts missed 16 measured ones by 0.5 mm/s on average, and its quadrupole couplings missed 83 measured ones of various elements, three of them Sb's, by 10% in the median."}, "notes": ["The parameters are for atoms at rest. Velocities are for the γ ray of 37.13 keV. The coupling is eQVzz, for the ground level's tabulated quadrupole moment Q of −543 mb (Stone, IAEA, INDC(NDS)-0833, 2021).", "The isomer shift is against InSb, from the density at the nucleus by a straight line that is fitted to the measured shifts of 16 sites. In our tests that line put InSb itself at +0.47 mm/s, and not at zero. How well it ranks similar crystals hasn't been tested.", "Spin–orbit coupling is left out, which can move the gradients at and beside Sb. In our tests it moved some heavy elements' by next to nothing, and Bi's in Bi₂Se₃ by over half."], "structure": {"cell": {"a": 3.327, "c": 12.336}, "sites": [["Nb", "2g", 0, 0, 0.3608], ["Nb", "2h", "1/3", "2/3", 0.1776], ["C", "2i", "2/3", "1/3", 0.2646], ["Sb", "1a", 0, 0, 0], ["P", "1d", "1/3", "2/3", 0.5]], "relaxed_in": "r²SCAN", "starting_structure": "a calculated one from the Open Quantum Materials Database"}, "values": {"sites": {"Sb": {"isomer_shift_mm_per_s": 0.6, "quadrupole_coupling_mm_per_s": 7.31, "Vzz_1e21_V_per_m2": -16.7, "asymmetry": 0, "Vzz_axis": "along c"}}}, "ground_state": {"method": "r²SCAN", "program": "dft", "energy_above_hull_meV_per_atom": 45, "magnetic_order": "none"}, "notes_on_the_results": {"notes": ["By Löwdin's projections, Sb's valence shell holds 1.53 s and 3.48 p electrons, of which the p orbital along the axis of Vzz holds 1.28 electrons, and the two across it 1.10 each on average. These counts move charge from anions to cations, so they compare only between sites with like neighbours, and to about 0.03 electron. In our tests an imbalance of under 0.2 electron followed the gradient poorly. In a few test crystals an s electron was worth about −19 mm/s of shift, and a p electron +1."]}, "run_times": {"this_property": ["r²SCAN single point with electric field gradients (8 atoms, 4,375 k-points): 18 s on 16 vCPUs (Intel Xeon).", "r²SCAN single point with electric field gradients (8 atoms, 2,166 k-points): 44 s on 4 vCPUs (Intel Xeon).", "r²SCAN single point (8 atoms, 900 k-points): 35 s on 4 vCPUs (Intel Xeon).", "Together these used 10 vCPU-minutes."]}}